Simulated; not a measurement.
{"formula": "Li2EuYF8", "space_group": "I-4", "property": "orbital make-up of the electronic states", "method": {"name": "r²SCAN, with Löwdin's projections of the states", "program": "our DFT code", "known_error": "In our tests on 61 crystals, our DFT code and VASP agreed within 0.05 eV on a centre and 1 point on a share nine times in ten, but another choice of orbitals often changes a share by 10 to 60% of itself, and typically moves a centre by 0.1 eV, or by 0.3 for an early metal's d and 0.7 for a metal's p."}, "notes": ["Our DFT code projects the states on free atoms' orbitals, made orthogonal by Löwdin's method, and our own script averages over energy, so counts and shares are approximate.", "A shell's centre is the mean energy of the middle 80% of its filled states, over all its element's atoms, and its marks are the means around their 10% and 90% points. Its count includes its share of the bonds, so a formally empty shell has one too.", "What a shell has below the lowest energy that is counted, as in the 2s bands of N, O and F, is left out, so its count can be short.", "Energies are from the valence-band top, and states are counted down to −12 eV. A shell may have gaps between its marks, so its centre is a mean and needn't be a level. Weight in a distant band can pull a mark far out, and the centre too.", "The shares of the highest filled and the lowest empty state are means over any states that are degenerate with them. Those within 0.3 eV can differ, since a flatter band nearby can outweigh that state.", "The rest of the states lies in shells that aren't named, such as most elements' outer s, or in no orbital, as between the atoms. Most metals' empty p shells aren't projected on, so their neighbours' counts and shares take in part of that weight.", "The d shells of Eu and Y are wide enough to take in part of the neighbours' states, so their weight in the filled states can be too high.", "These states are calculated without spin–orbit coupling, which would split Eu 4f.", "The remaining notes are on the crystal's structure and ground state.", "r²SCAN puts Eu's filled 4f levels too high, which narrows the gap of a compound of divalent Eu or closes it, and its volume can be 5% too small. It also binds trivalent Eu too weakly, by about 0.6 eV for each Eu atom beyond its usual error, in our test against measurement.", "Beside the open 4f shell of trivalent Ce, Eu or Yb, the gap in r²SCAN usually opens at the 4f levels, and was 4 to 8 times too narrow in our tests on five oxides.", "r²SCAN can choose the wrong magnetic order, or give one to a crystal that really has none."], "caution": "The crystal's structure or ground state is in some doubt; see the notes after the results.", "values": {"filled_shells": {"Eu 5d": {"electrons_per_atom": 0.9, "centre_eV": -3.4, "lower_mark_eV": -4.0, "upper_mark_eV": -2.3}, "Eu 4f": {"electrons_per_atom": 6.1, "centre_eV": -0.48, "lower_mark_eV": -1.6, "upper_mark_eV": 0.0}, "Y 4d": {"electrons_per_atom": 0.9, "centre_eV": -3.38, "lower_mark_eV": -4.0, "upper_mark_eV": -2.3}, "F 2p": {"electrons_per_atom": 5.6, "centre_eV": -2.56, "lower_mark_eV": -3.7, "upper_mark_eV": -1.6}}, "shares_within_0.3_eV_of_the_valence_band_top_percent": {"Eu 4f": 92, "F 2p": 7, "the rest": 1}, "shares_within_0.3_eV_of_the_conduction_band_bottom_percent": {"Eu 4f": 92, "F 2p": 6, "the rest": 1}, "shares_of_the_highest_filled_state_percent": {"Eu 4f": 91, "F 2p": 8, "the rest": 1}, "shares_of_the_lowest_empty_state_percent": {"Eu 4f": 93, "F 2p": 6, "the rest": 1}, "other_spins_edge_below_the_valence_band_top_eV": 1.43, "other_spins_edge_above_the_conduction_band_bottom_eV": 3.75, "top_and_bottom_have_opposite_spins": false}, "structure": {"cell": {"a": 5.185, "c": 10.881}, "sites": [["Li", "2a", 0, 0, 0], ["Li", "2c", 0, 0.5, 0.25], ["Eu", "2b", 0, 0, 0.5], ["Y", "2d", 0, 0.5, 0.75], ["F", "8g", 0.1598, 0.2778, 0.9161], ["F", "8g", 0.1682, 0.7765, 0.3302]], "relaxed_in": "r²SCAN", "starting_structure": "a calculated one from the Alexandria database"}, "ground_state": {"method": "r²SCAN", "program": "our DFT code", "energy_above_hull_meV_per_atom": 1, "magnetic_order": "ferromagnetic", "kind_of_order_is_decided_in_this_method": false}, "notes_on_the_results": {"notes": ["The remaining notes are on the crystal's structure and ground state.", "Its Eu has a moment of about 6 μB, which marks it as trivalent, or nearly so. The real trivalent ion has no moment in its ground state, since its orbital moment, which is left out here, cancels its spin. r²SCAN also puts its one empty majority-spin 4f level at or just above the Fermi level, which closes any real gap or makes it far too narrow.", "The magnetic order is undecided, since the lowest states are too close to rank with confidence."]}, "run_times": {"this_property": ["Our DFT code, r²SCAN single point with density of states (12 atoms, 6×6×6 k-mesh, 12×12×12 k-mesh for the density of states, spin-polarised): 80 s on 16 vCPUs (Intel Xeon)."]}}